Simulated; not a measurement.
{"formula": "Ag2TiF6", "space_group": "P-31m", "property": "refractive index and optical absorption", "method": {"name": "r²SCAN by independent particles, moved to HSE06's gap, without excitons, local fields, phonons or spin–orbit coupling", "program": "dft", "known_error": "In our tests on 54 crystals with direct gaps over 1.2 eV, it missed the refractive index measured below the gap by 3% on average, while Abbe numbers were about a quarter too high, and absorption near the edge was often only half the measured."}, "notes": ["The onsets rest on HSE06's gap, which is too narrow in such halides, and leave out excitons, which lower a real edge and so take back part of that error. In our tests on five, that gap lay from 1.5 eV under the measured edge of absorption to 0.3 above it.", "Coordinates of k are in the reciprocal axes of the conventional cell.", "The remaining notes are on the crystal's structure and ground state.", "r²SCAN puts Cu's and Ag's filled d levels too high, so such a compound's gap is typically 1 to 2 eV too narrow, and can close."], "structure": {"cell": {"a": 5.503, "c": 4.952}, "sites": [["Ag", "2c", "1/3", "2/3", 0], ["Ti", "1b", 0, 0, 0.5], ["F", "6k", 0.2787, 0, 0.2814]], "relaxed_in": "r²SCAN", "starting_structure": "a guess, made by putting other elements into another crystal's structure, and relaxing or resizing it with learned potentials"}, "values": {"refractive_index_at_long_wavelengths": 1.7, "electronic_permittivity": 2.88, "refractive_index_at_589_nm": 1.73, "birefringence_at_long_wavelengths": 0.007, "birefringence_at_589_nm": 0.005, "abbe_number": 28, "onset_of_direct_absorption_at_1_per_μm_eV": 4.62, "onset_above_band_gap_eV": 0.12, "onset_of_direct_absorption_at_10_per_μm_eV": 4.67, "direct_absorption_at_589_nm_per_μm": 0, "efficiency_of_an_ideal_solar_cell_0.5_μm_thick_by_direct_absorption_percent": 0.0}, "ground_state": {"method": "r²SCAN", "program": "dft", "energy_above_hull_meV_per_atom": 0, "magnetic_order": "none"}, "notes_on_the_results": {"notes": ["Every transition is moved up by 1.59 eV, which makes the least direct gap 4.62 eV, as in HSE06. The band gap in HSE06 is 4.51 eV, and without phonons nothing is absorbed between the two.", "The transition across r²SCAN's least direct gap, at a point near k = (0.41, 0.19, 0.01), is weak: its Kane energy 2|p|²/m is 0.01 eV, as a mean over polarisations (0.02 across c and 0.00 along c). No transition at that point up to 3.0 eV higher has a mean Kane energy of 1 eV. But absorption is strong just above that gap, so the transition across the least direct gap doesn't describe the edge.", "The polarisations' onsets lie close together: their spread, from where one reaches 1 per μm to where all do, is 0.02 eV.", "Up to 12 eV, the mean ε₂, smoothed by 0.1 eV, has 6 peaks, of which the lowest in energy and the most prominent are 3.0 at 4.9 eV, 1.3 at 5.9 eV, 3.8 at 7.8 eV and 3.7 at 8.3 eV."]}, "run_times": {"this_property": ["HSE06 single point with band energies (9 atoms, 80 k-points, bands at 6 k-points): 16 s on 16 vCPUs (AMD EPYC).", "r²SCAN single point with independent-particle optics (9 atoms, 150 k-points, 80 bands, k·p interpolation between the k-points): 28 s on 4 vCPUs (AMD EPYC).", "r²SCAN single point with independent-particle optics (9 atoms, 150 k-points, 1 k-point for the optics, 20 empty bands): 8 s on 4 vCPUs (AMD EPYC).", "Together these used 6.7 vCPU-minutes."]}}